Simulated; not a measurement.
{"formula": "ScMgZrPd", "space_group": "P4mm", "property": "optical response and colour of a metal", "method": {"name": "r²SCAN", "program": "dft", "known_error": "In our tests on 21 metals, its reflectance near 633 nm missed the measured one by 4 percentage points in the median, but by 19 to 28 in copper, TiN and AuAl₂, and in an earlier test by 38 in VN."}, "notes": ["The spectrum is that of independent particles, without local fields or spin–orbit coupling. The free electrons' damping isn't calculated, but taken as 0.1 eV. The transitions between bands are smeared by 0.1 eV, and their lifetimes, which would smooth peaks and dips, are left out.", "A reflectance is a flat surface's at normal incidence, and the colour is that of its mirror reflection in daylight. They and ε are means over polarisations. The film is free-standing and has that mean ε, and the sunlight is AM1.5G. The sphere is far smaller than the wavelength, and a value for a range is a mean over photon energy.", "The lowest plasmon is taken as the first energy at which ε₁ rises through zero with an ε₂ under 2, or under 5 if that zero is sharp. The strongest peak of energy loss can lie far higher. Over 8 eV ε₁ often grazes zero, so the plasmon can be many eV wide, and another zero could have counted. Its energy hasn't been tested against measurement."], "values": {"unscreened_plasma_energy_of_free_electrons_eV": 3.68, "least_unscreened_plasma_energy_over_polarisations_eV": 3.62, "polarisation_of_plasmon_and_onset": "none, as they are those of the mean ε", "lowest_plasmon_eV": 13.37, "interband_onset_eV": null, "reflectance_percent": {"450 nm": 60, "550 nm": 57, "633 nm": 62, "650 nm": 64}, "permittivity_at_633_nm": {"ε1": -7.9, "ε2": 18}, "interband_ε2": {"0.5 eV": 39, "0.75 eV": 54, "1 eV": 45, "1.25 eV": 45, "1.5 eV": 31, "2 eV": 17, "3 eV": 11, "5 eV": 6.2}, "plasmonic_quality_−ε1/ε2_at_633_nm": 0.44, "colour_CIELAB": {"L*": 81, "a*": 3, "b*": 0, "C*": 3}, "sunlight_absorbed_by_an_opaque_piece_percent": 37, "daylight_through_a_10_nm_film_percent": 26, "width_of_hyperbolic_range_eV": 0.0, "absorption_of_a_small_sphere_in_water_um2_per_um3": {"400 to 700 nm": 18, "700 to 1350 nm": 3.9}, "mean_interband_ε2_from_800_to_2500_nm": 44}, "structure": {"cell": {"a": 3.277, "c": 7.4}, "sites": [["Sc", "1a", 0, 0, 0], ["Mg", "1a", 0, 0, 0.4214], ["Zr", "1b", 0.5, 0.5, 0.7146], ["Pd", "1b", 0.5, 0.5, 0.2155]], "relaxed_in": "r²SCAN", "starting_structure": "a calculated one from the Alexandria database"}, "ground_state": {"method": "r²SCAN", "program": "dft", "energy_above_hull_meV_per_atom": 81, "magnetic_order": "none"}, "notes_on_the_results": {"notes": ["The free electrons' plasma energy is 3.68 eV (3.6 across c and 3.8 along c). The mean ε₁ first rises through zero at 0.56 eV, but with an ε₂ of 48 that is too damped to count as a plasmon. The lowest zero that is sharp, or has little loss, is the plasmon at 13.37 eV.", "Up to 8 eV, the mean ε₂ of the transitions between bands has a local peak of 54 at 0.8 eV. It is already over 1 at 0.3 eV, the lowest energy that is looked at, so no onset is given. A clear window, in which it stays under 1 just above the plasmon, is looked for only where the plasmon lies under 5 eV.", "At 633 nm, depending on the polarisation, it reflects 63% across c and 61% along c, a contrast of 3 points by the unrounded values.", "The absorption of a small sphere of it in water has no strong, clear peak between 0.5 and 5 eV, but rises to 78 μm² per μm³ by 5 eV. The sphere's plasmon needs ε₁ near −3.5 and a small ε₂.", "From 0.83 eV to 1.02 eV, ε₁ is negative for one polarisation and positive for another, and that is the widest of several such stretches. But to count as hyperbolic it has to be larger in size than ε₂ in both, and no such range is 0.05 eV wide. Within that stretch it comes nearest at 0.88 eV, where ε is −3.1 + 57i across c and 6.8 + 40i along c."]}, "run_times": {"this_property": ["r²SCAN single point with independent-particle optics (4 atoms, 726 k-points, 363-point k-mesh for the optics, 66 bands, k·p interpolation between the k-points): 34 s on 4 vCPUs (AMD EPYC)."]}}